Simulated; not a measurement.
{"material": "NbAl₃ on AlGaN₂(0001)", "family": "contacts to nitride semiconductors", "design": {"semiconductor": "AlGaN2", "face": "(0001)", "contact": "NbAl3"}, "name": "NbAl₃ on AlGaN₂(0001)", "semiconductor": "AlGaN2", "semiconductor_face": "(0001)", "contact": "NbAl3", "contact_structure": "D0₂₂", "contact_space_group": "I4/mmm", "spin": "none, so any magnetic order is left out", "terminating_element": null, "segregated_element": null, "method": "Periodic cells of alternating semiconductor and contact, each with two interfaces and its own orientation of the contact, which takes the strain. The learned potential PET-MAD chose each cell's endings and arrangement. Our DFT code then relaxed all but the semiconductor's middle in r²SCAN (PAW, 480 eV). A barrier joins r²SCAN's Fermi level to the bulk's HSE06 band edges through the electrostatic potential in that middle, with spin–orbit coupling in the valence edge. It is the named face's, and the interface energy is the mean of that face's and the opposite one's. The interface energy is against the bulk semiconductor and the strained contact, whose strain energy is the learned potential's, at the chemical potentials given, which are in the middle of any range that is left free, and against the pure element for any added atoms. That with no reservoir has each cell at the potentials that favour it least, of those that the two crystals allow with the difference between the two mixed elements held as given. A relaxation has settled once its forces are under 0.12 eV/Å and the next step promises under 0.03 eV, or once they are under 0.35 eV/Å and two steps have gained under 0.03 eV.", "check_against_measurements": {"summary": "This method failed its comparison with measurements on such contacts. Against published electron barriers of 13 contacts on GaN and AlN, it was 1.16 eV off (root mean square), though studies of n-type and p-type layers differ by more than that among themselves. Within one study, the difference between two contacts was 1.00 eV off, which is worse than the 0.42 eV of predicting none. AlGaN₂, BN, most compounds and interface energies are unchecked. That comparison came before the search was made to favour stoichiometric faces, and a rerun of most of its cases was still worse than predicting none. The calculated gaps of GaN and AlN are 3.15 and 5.61 eV, against a measured 3.43 (Liu et al., MRS Proceedings) and 6.02 (Physical Review B 82, 075208, 2010). So these values are this method's, and aren't known to be a real contact's.", "properties": {}}, "notes": ["with one cell, the barrier is that of the arrangement found, and another search could give a different one", "across this face the ordered alloy is a stack of pure planes, and each face is tried with only three of its four endings, so which parent compound's layer the contact meets, and a surplus of up to a plane, needn't be a preference", "on this polar face the barrier is rough, as the potential's slope in the semiconductor's middle is followed in a straight line to the face", "every interface is clean and at 0 K; the search lets the outer 3 to 4 Å of each crystal mix, which for a reactive metal can take up most or all of the contact, as that may be only 11 Å thick", "the search is short and can miss the lowest arrangement, and the barriers have no image lowering or band bending", "the k-mesh is shifted to leave out the zone's centre, so states at a band's very edge aren't sampled; a negative barrier means that the Fermi level lies in the band, and its size is rough", "VASP supplied the band edges' small steps from the k-mesh to the true extrema, and the spin–orbit shift", "the two mixed elements' chemical potentials differ as the energies of formation of AlN and GaN do, or as nearly as the contact allows", "in choosing the cells, any more or less N than a stoichiometric face has was priced at whichever end of the semiconductor's range of chemical potentials favours it least", "AlGaN₂ is an ordered crystal, which stands for the alloy with equal parts", "the search could add or remove outer atoms, so the element that meets the contact needn't be the one that usually ends this face"], "electron_barrier_eV": 1.5, "hole_barrier_eV": 2.68, "hse06_band_gap_eV": 4.18, "interface_energy_J_per_m2": 1.3, "interface_energy_with_no_reservoir_J_per_m2": 1.3, "values_are": "means over the cells", "cells_without_a_result": 0, "barrier_standard_error_eV": 0.27, "barrier_standard_error_is": "from the 0.27 eV by which such a contact's cells usually scatter", "chemical_potentials_against_the_elements_eV": {"Al": -0.64, "Ga": 0.0, "N": -1.95, "Nb": 0.0}, "cells": [{"contact_face": "(001)", "contact_strains_percent": [0.5, -3.3], "area_angstrom2": 42.8, "formula": "Al51Ga20N45Nb9", "electron_barrier_eV": 1.5, "hole_barrier_eV": 2.68, "interface_energy_J_per_m2": 1.3, "rough_electron_barrier_at_the_opposite_face_eV": 0.79, "k_mesh": [6, 4, 1], "largest_force_eV_per_angstrom": 0.079, "relaxation_settled": true, "thickest_mixed_layer_angstrom": 0.0, "contact_atoms": 40, "contact_atoms_over_3.6_angstrom_from_the_semiconductors": 24, "structure_from_the_learned_potential": {"lattice_angstrom": [[0.0, 5.448, 0.0], [-7.864, -2.724, 0.0], [-3.896, -1.141, 35.934]], "species": ["Al", "Al", "Al", "Nb", "Nb", "Nb", "Al", "Al", "Al", "Al", "Al", "N", "N", "N", "N", "N", "Ga", "Ga", "Ga", "Ga", "Ga", "N", "N", "N", "N", "N", "Al", "Al", "Al", "Al", "Al", "N", "N", "N", "N", "N", "Ga", "Ga", "Ga", "Ga", "Ga", "N", "N", "N", "N", "N", "Al", "Al", "Al", "Al", "Al", "N", "N", "N", "N", "N", "Ga", "Ga", "Ga", "Ga", "Ga", "N", "N", "N", "N", "N", "Al", "Al", "Al", "Al", "Al", "N", "N", "N", "N", "N", "Ga", "Ga", "Ga", "Ga", "Ga", "Al", "Al", "N", "N", "N", "N", "Al", "Al", "N", "Al", "N", "N", "N", "Al", "Al", "N", "Al", "N", "Al", "Al", "Al", "Nb", "Nb", "Nb", "Al", "Al", "Al", "Al", "Al", "Al", "Al", "Al", "Al", "Al", "Al", "Nb", "Nb", "Nb", "Al", "Al", "Al", "Al", "Al", "Al"], "cartesian_positions_angstrom": [[-5.015, -1.411, -14.518], [-2.361, 1.387, -14.494], [-7.569, 1.448, -14.502], [-7.624, -1.26, -14.505], [-4.96, 1.294, -14.496], [-2.357, 4.109, -14.419], [-6.296, -0.02, -12.471], [-0.492, 0.054, -12.404], [-4.24, 2.727, -12.4], [-1.273, 2.74, -12.41], [-3.448, 0.038, -12.41], [-6.293, -0.01, -10.575], [-0.047, -0.007, -10.566], [-4.676, 2.741, -10.558], [-1.545, 2.716, -10.522], [-3.171, 0.009, -10.521], [-6.29, 1.826, -9.929], [-7.847, -0.92, -9.837], [-1.6, 4.527, -9.828], [-4.731, -0.907, -9.83], [-3.121, 1.811, -9.82], [-6.29, 1.819, -7.961], [-7.858, -0.912, -7.907], [-1.578, 4.537, -7.899], [-4.722, -0.907, -7.901], [-3.141, 1.816, -7.893], [-7.857, 2.719, -7.318], [-6.291, 0.01, -7.316], [-4.725, 2.721, -7.316], [-1.568, 2.721, -7.299], [-3.148, -0.002, -7.297], [-6.293, 0.005, -5.44], [-3.147, -0.0, -5.427], [-4.723, 2.723, -5.439], [0.002, -0.001, -5.441], [-1.572, 2.723, -5.428], [-7.862, -0.909, -4.753], [-4.722, -0.908, -4.753], [-6.292, 1.817, -4.75], [-1.571, 4.541, -4.75], [-3.148, 1.818, -4.751], [-7.864, -0.908, -2.798], [-4.718, -0.908, -2.798], [-6.291, 1.816, -2.798], [-1.573, 4.54, -2.798], [-3.145, 1.816, -2.798], [-6.291, 0.0, -2.226], [-3.145, 0.0, -2.226], [-4.718, 2.724, -2.226], [0.0, 0.0, -2.226], [-1.573, 2.724, -2.226], [-6.291, 0.0, -0.334], [-3.145, 0.0, -0.334], [-4.718, 2.724, -0.334], [0.0, 0.0, -0.334], [-1.573, 2.724, -0.334], [-7.864, -0.908, 0.334], [-4.718, -0.908, 0.334], [-6.291, 1.816, 0.334], [-1.573, 4.54, 0.334], [-3.145, 1.816, 0.334], [-7.864, -0.908, 2.3], [-4.718, -0.908, 2.3], [-6.291, 1.816, 2.3], [-1.573, 4.54, 2.3], [-3.145, 1.816, 2.3], [-6.291, 0.0, 2.872], [-3.145, 0.0, 2.872], [-4.718, 2.724, 2.872], [0.0, 0.0, 2.872], [-1.573, 2.724, 2.872], [-6.291, -0.002, 4.772], [-3.142, 0.006, 4.777], [-4.709, 2.723, 4.78], [-0.011, -0.001, 4.779], [-1.579, 2.729, 4.777], [-7.87, -0.904, 5.408], [-4.712, -0.903, 5.409], [-6.292, 1.82, 5.401], [-1.582, 4.537, 5.433], [-3.138, 1.814, 5.435], [-3.164, -0.004, 7.994], [-1.552, 2.719, 7.994], [-7.872, -0.9, 7.385], [-4.707, -0.901, 7.386], [-6.29, 1.825, 7.372], [-1.594, 4.53, 7.441], [-6.29, 0.004, 7.904], [-0.005, 0.007, 7.917], [-3.124, 1.808, 7.445], [-4.715, 2.731, 7.921], [-6.29, 0.001, 9.788], [-0.015, -0.003, 9.806], [-4.709, 2.724, 9.812], [-3.162, 1.841, 10.479], [-6.299, 1.809, 10.378], [-1.53, 2.716, 10.002], [-7.768, -0.964, 10.484], [-3.188, -0.009, 10.002], [-1.56, 4.565, 10.48], [-4.811, -0.958, 10.491], [-6.257, 0.314, 12.732], [-3.581, 0.201, 12.785], [-1.068, 2.931, 12.787], [-6.252, 3.017, 12.936], [-3.665, 2.928, 12.954], [-0.979, 0.21, 12.935], [-2.322, 1.581, 14.969], [-7.556, 1.601, 14.964], [-4.95, -1.096, 14.973], [-2.321, 4.307, 14.97], [-7.559, -1.097, 14.972], [-4.953, 1.597, 14.968], [-3.638, 0.248, 17.129], [-1.011, 2.956, 17.129], [-6.256, 2.969, 17.152], [-6.255, 0.246, 17.159], [-3.633, 2.972, 17.146], [-1.014, 0.229, 17.146], [-4.945, 1.64, 19.3], [-2.324, 4.324, 19.284], [-7.564, -1.152, 19.301], [-4.943, -1.087, 19.302], [-2.323, 1.601, 19.274], [-7.567, 1.57, 19.303]]}, "structure_relaxed_in_r2scan": {"lattice_angstrom": [[0.0, 5.448, 0.0], [-7.864, -2.724, 0.0], [-3.927, -1.116, 36.0]], "species": ["Al", "Al", "Al", "Nb", "Nb", "Nb", "Al", "Al", "Al", "Al", "Al", "N", "N", "N", "N", "N", "Ga", "Ga", "Ga", "Ga", "Ga", "N", "N", "N", "N", "N", "Al", "Al", "Al", "Al", "Al", "N", "N", "N", "N", "N", "Ga", "Ga", "Ga", "Ga", "Ga", "N", "N", "N", "N", "N", "Al", "Al", "Al", "Al", "Al", "N", "N", "N", "N", "N", "Ga", "Ga", "Ga", "Ga", "Ga", "N", "N", "N", "N", "N", "Al", "Al", "Al", "Al", "Al", "N", "N", "N", "N", "N", "Ga", "Ga", "Ga", "Ga", "Ga", "Al", "Al", "N", "N", "N", "N", "Al", "Al", "N", "Al", "N", "N", "N", "Al", "Al", "N", "Al", "N", "Al", "Al", "Al", "Nb", "Nb", "Nb", "Al", "Al", "Al", "Al", "Al", "Al", "Al", "Al", "Al", "Al", "Al", "Nb", "Nb", "Nb", "Al", "Al", "Al", "Al", "Al", "Al"], "cartesian_positions_angstrom": [[-4.993, -1.388, -14.543], [-2.356, 1.388, -14.451], [-7.566, 1.433, -14.522], [-7.61, -1.272, -14.469], [-4.96, 1.321, -14.467], [-2.344, 4.114, -14.39], [-6.269, -0.033, -12.453], [-0.462, 0.06, -12.405], [-4.283, 2.742, -12.398], [-1.285, 2.75, -12.393], [-3.442, 0.022, -12.389], [-6.293, -0.01, -10.536], [-0.046, -0.013, -10.542], [-4.673, 2.747, -10.527], [-1.538, 2.713, -10.494], [-3.173, 0.014, -10.486], [-6.286, 1.826, -9.935], [-7.845, -0.924, -9.841], [-1.6, 4.528, -9.839], [-4.73, -0.902, -9.83], [-3.121, 1.816, -9.827], [-6.291, 1.82, -7.938], [-7.859, -0.912, -7.885], [-1.579, 4.538, -7.883], [-4.724, -0.907, -7.877], [-3.142, 1.818, -7.876], [-7.859, 2.719, -7.324], [-6.293, 0.01, -7.321], [-4.726, 2.722, -7.32], [-1.569, 2.723, -7.307], [-3.148, -0.0, -7.305], [-6.292, 0.005, -5.428], [-3.146, -0.0, -5.417], [-4.722, 2.722, -5.427], [0.002, -0.002, -5.429], [-1.571, 2.723, -5.418], [-7.861, -0.909, -4.76], [-4.721, -0.908, -4.76], [-6.292, 1.817, -4.755], [-1.571, 4.54, -4.757], [-3.147, 1.817, -4.758], [-7.864, -0.908, -2.798], [-4.718, -0.908, -2.798], [-6.291, 1.816, -2.798], [-1.573, 4.54, -2.798], [-3.145, 1.816, -2.798], [-6.291, 0.0, -2.226], [-3.145, 0.0, -2.226], [-4.718, 2.724, -2.226], [0.0, 0.0, -2.226], [-1.573, 2.724, -2.226], [-6.291, 0.0, -0.334], [-3.145, 0.0, -0.334], [-4.718, 2.724, -0.334], [0.0, 0.0, -0.334], [-1.573, 2.724, -0.334], [-7.864, -0.908, 0.334], [-4.718, -0.908, 0.334], [-6.291, 1.816, 0.334], [-1.573, 4.54, 0.334], [-3.145, 1.816, 0.334], [-7.864, -0.908, 2.3], [-4.718, -0.908, 2.3], [-6.291, 1.816, 2.3], [-1.573, 4.54, 2.3], [-3.145, 1.816, 2.3], [-6.291, 0.0, 2.872], [-3.145, 0.0, 2.872], [-4.718, 2.724, 2.872], [0.0, 0.0, 2.872], [-1.573, 2.724, 2.872], [-6.288, -0.004, 4.756], [-3.14, 0.0, 4.76], [-4.706, 2.72, 4.764], [-0.007, -0.004, 4.764], [-1.573, 2.724, 4.76], [-7.865, -0.906, 5.423], [-4.71, -0.906, 5.423], [-6.288, 1.816, 5.415], [-1.58, 4.532, 5.443], [-3.132, 1.808, 5.443], [-3.159, -0.012, 8.016], [-1.547, 2.712, 8.014], [-7.862, -0.906, 7.373], [-4.708, -0.906, 7.373], [-6.285, 1.82, 7.36], [-1.589, 4.523, 7.412], [-6.284, 0.003, 7.941], [-0.002, -0.002, 7.938], [-3.117, 1.799, 7.411], [-4.703, 2.722, 7.937], [-6.282, 0.006, 9.807], [-0.021, -0.014, 9.8], [-4.68, 2.71, 9.798], [-3.142, 1.826, 10.498], [-6.281, 1.828, 10.448], [-1.522, 2.701, 9.959], [-7.757, -0.977, 10.512], [-3.18, -0.023, 9.962], [-1.559, 4.549, 10.498], [-4.809, -0.979, 10.515], [-6.28, 0.34, 12.837], [-3.618, 0.235, 12.896], [-1.079, 2.955, 12.893], [-6.283, 3.056, 12.988], [-3.686, 2.956, 12.997], [-1.014, 0.228, 12.994], [-2.349, 1.622, 15.051], [-7.585, 1.633, 15.048], [-4.969, -1.073, 15.048], [-2.346, 4.347, 15.052], [-7.59, -1.074, 15.052], [-4.972, 1.63, 15.048], [-3.659, 0.27, 17.196], [-1.036, 2.995, 17.194], [-6.278, 2.992, 17.199], [-6.28, 0.267, 17.244], [-3.659, 2.994, 17.228], [-1.035, 0.274, 17.23], [-4.974, 1.654, 19.374], [-2.347, 4.356, 19.364], [-7.581, -1.109, 19.373], [-4.962, -1.064, 19.37], [-2.347, 1.636, 19.357], [-7.593, 1.602, 19.368]]}}], "run_times": ["structure search with the learned potential PET-MAD (125 atoms): 584 s on 16 vCPUs (AMD EPYC).", "r²SCAN relaxation in our DFT code (125 atoms): 280 s on 16 vCPUs (AMD EPYC).", "r²SCAN single point in our DFT code (125 atoms): 578 s on 16 vCPUs (Intel Xeon)."]}